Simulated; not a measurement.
{"formula": "MnFeCoGa", "space_group": "F-43m", "property": "magnetocrystalline anisotropy and orbital moments", "method": {"name": "r²SCAN with spin–orbit coupling, in the projected form, by second variation, summed by tetrahedra", "program": "dft", "known_error": "On 20 ferromagnetic metals in our tests, given their measured structures and orders, it had the measured easy direction for 16 and the anisotropy constant within a factor of two for 10, but another order can reverse its sign. r²SCAN has no unique form for spins that can tilt. On 60 random magnets with small cells, in the DFT code but with smearing, older PAW data and coarser k-meshes, the spin–orbit part in its multicollinear form, which we trust less, differed from the projected form's by a median of 21%, and had the other sign for 6. In the projected form, second variation came within 10% of self-consistent runs for 56 of the 58 of those that had both."}, "notes": ["The anisotropy is for 0 K, and includes the dipolar energy. We haven't tested the orbital moments against measurements.", "The remaining notes are on the crystal's structure and ground state.", "r²SCAN puts the magnetic metals Cr, Fe and Co too low in energy beside many of their compounds, so one that has been made can seem unstable, most of all where that element is among its competing phases.", "r²SCAN can give a metal moments that are too large, or that the real one lacks, and can choose the wrong order."], "caution": "The crystal's structure or ground state is in some doubt; see the notes after the results.", "structure": {"cell": {"a": 5.79}, "sites": [["Mn", "4a", 0, 0, 0], ["Fe", "4c", 0.25, 0.25, 0.25], ["Co", "4d", 0.75, 0.75, 0.75], ["Ga", "4b", 0.5, 0.5, 0.5]], "relaxed_in": "r²SCAN", "starting_structure": "a calculated one from the Materials Project"}, "values": {"anisotropy_constant_MJ_per_m3": -0.37, "anisotropy_energy_meV_per_magnetic_atom": -0.037, "easy_plane_at_right_angles_to": "[1 −1 1]", "direction_is_clear_of_the_k_point_error": true, "orbital_moments_μB": {"spins along [1 −1 1]": {"Mn": 0.009, "Fe": 0.053, "Co": 0.06, "Ga": -0.004}, "spins along [110]": {"Mn": 0.019, "Fe": 0.051, "Co": 0.06, "Ga": 0.002}}}, "ground_state": {"method": "r²SCAN", "program": "dft", "energy_above_hull_meV_per_atom": 161, "magnetic_order": "antiferromagnetic", "kind_of_order_is_decided_in_this_method": false}, "notes_on_the_results": {"notes": ["In the calculated order, spins are opposed in 1/4 of the Co–Mn pairs at 2.51 Å and in 3/4 of the Fe–Mn pairs at 2.51 Å. The real crystal's pattern can be another.", "Spin–orbit coupling is added to the collinear state by second variation. In r²SCAN the spin moments within atomic spheres are Mn ±3.17, Fe ±2.45, Co ±1.40 μB. The magnetic atoms are taken to be those of Mn, Fe and Co.", "The spins lie in the plane at right angles to [1 −1 1]. Along [1 −1 1] they cost 0.0371 meV per magnetic atom more, so K = −0.367 MJ/m³, to within about 0.013 from the k-points and how they are summed. The order has less symmetry than the crystal, and this is for the domain whose spins are reversed by the shortest step along [101] and kept by that along [011].", "In meV per magnetic atom, the energy along [110] less that along [1 −1 1] is made of −0.0274 from spin–orbit coupling in second variation with smearing, −0.0025 from removing the smearing and −0.0072 from the dipolar fields between the atoms (without a sample's shape). Half the change in each element's spin–orbit energy is Mn +0.0480, Fe −0.0457, Co −0.0087, Ga −0.0195. That splits what two elements cause together equally between them, and would add up to the first part if second order were exact.", "Orbital moments are means over a site's atoms, projected on orthogonalised (Löwdin) atomic orbitals, in second variation, and positive where parallel to the atom's spin.", "The dipolar part is summed over the spin density of the run without spin–orbit coupling. It leaves out each atom's field on itself, taking an atom to be all the points that lie nearest to it. With touching spheres as the atoms, it would be −0.0075 meV per magnetic atom, in place of −0.0072.", "In its projected form, r²SCAN sees the spin density only along the direction that is being tested, so a tilt of the spins away from that direction has no exchange field.", "The finest k-mesh has 4,000 points. The directions' energies are summed on it by tetrahedra, which have no smearing but converge more slowly with the k-mesh. The density, the spin and orbital moments and the elements' shares have a Gaussian smearing of 0.1 eV. The PAW data and the cutoff, of 561 eV, are the defaults of the DFT code.", "The remaining notes are on the crystal's structure and ground state.", "The magnetic order is undecided, since the lowest states are too close to rank with confidence.", "The pattern of the opposed spins is in doubt, since the order that was lowest in rougher runs seems to lack a change of structure by which the ground state gained.", "In its magnetic order, a distortion shifts atoms by up to 0.05 Å, which is averaged out in the structure that is given."]}, "run_times": {"this_property": ["r²SCAN single point (8 atoms, 500 k-points, spin-polarised): 14 s on 4 vCPUs (Intel Xeon).", "NumPy and SciPy, dipolar sum over the spin density: 2 s on 4 vCPUs (Intel Xeon).", "r²SCAN single point with force-theorem magnetic anisotropy, continued from the converged state (8 atoms, 500 k-points, 4,000-point k-mesh for the non-self-consistent bands, spin-polarised): 3.8 min on 4 vCPUs (Intel Xeon).", "Together these used 16 vCPU-minutes."]}}